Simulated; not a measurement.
{"compound": "Mo(C4H7)(C5H5)(CO)2", "formula": "C11H12MoO2", "g_per_mol": 272.2, "ligands_with_charges_guessed_from_their_bond_lengths": {"C4H7": "C=C([CH2-])C, bound by 3 C in the start", "C5H5": "c1cc[cH-]c1, bound by 5 C in the start", "CO": "[C-]#[O+], bound by 1 C in the start"}, "crystal": "This packing is hypothetical. The start is the measured structure of Cr(C4H7)(C5H5)(CO)2 (at 193 K, 2004, doi:10.1021/om030690q; COD 4062528), with its Cr replaced by Mo. A real crystal of the compound, if there is one, may pack or join in another way, which would probably make it less volatile. As it's used here, it's in P2_1/c and is made of molecules, with 4 C11H12MoO2 in a primitive cell.", "method": "Plane-wave PAW DFT in VASP 6.6.1, at 520 eV, without spin–orbit coupling. rev-vdW-DF2 relaxed the crystal, with its cell and in its starting symmetry unless a mode at Γ proved clearly unstable, and the free molecule. r²SCAN-D4, r²SCAN+rVV10 and, in all but the dearest crystals, PBE0-D4 are single points on those structures. The compound is taken to stay this crystal and to evaporate whole: melting, other crystal forms, the loss of a ligand and decomposition weren't calculated, so a value doesn't show that it can be sublimed. Each molecule is in a cube that keeps it over 9 Å from its images, with a dipole correction. The crystal's k-mesh is 2×2×1 for its energies, in a primitive cell of 7.7×9.3×14.7 Å, and repeats over at least 10.5 Å for its relaxation. PBE0's exact exchange is cut off at 7 Å in both phases. No larger or smaller molecule was tried in the vapour. Every method shares rev-vdW-DF2's harmonic vibrations. The crystal has no thermal expansion or disorder, which overstates the entropy of sublimation and the pressure. The gas is ideal, with one conformer and any mirror image. Above its melting point the real pressure is the liquid's, which is lower. The vibrations come from finite differences, of 0.007 Å in the gas and 0.007 Å in the crystal, in a cell of 208 atoms at one k-point, with Phonopy and no dipole–dipole correction. Imaginary modes count as real, and none as under 8 cm⁻¹. By our own approximation, each group that can turn has a weak further spring, so that its entropy tends to a free rotor's and doesn't grow without limit.", "known_errors": ["In a check against measurements, rev-vdW-DF2 met our marks for enthalpies and temperatures, but missed our mark for changes between like compounds. They're mostly halides, carbonyls, cyclopentadienyls and β-diketonates, with no amide or alkoxide. Some vibrations, single points and gases' shapes were redone after its first scores.", "On 69 measured crystals the enthalpy's mean error was 13% in rev-vdW-DF2, 13% in r²SCAN-D4, 19% in r²SCAN+rVV10 and 11% in PBE0-D4, with biases of +8%, +3%, +17% and +3%. Part of that is the measurements', as two of one compound differ by 13% on average, in the 39 that have several. In rev-vdW-DF2 the change between 92 like pairs was off by 14 kJ/mol (81% of its mean size), with the right sign in 40 of the 53 changes of 10 kJ/mol or more.", "On 29, the kelvins at which a measured pressure is reached were off by 8%, 12%, 8% and 12%, in that order of methods, and the pressures by a mean 1.0, 1.6, 1.0 and 1.7 powers of ten. For the 16 metal-organics, hypothetical packings included, log10 of the calculated pressure over the measured one averaged +1.2, +1.9, +0.1 and +2.4, and 9 M(acac)3's entropies of sublimation were 12 to 20% too high, which r²SCAN+rVV10's high enthalpies offset.", "Hypothetical packings were off by 24% in 25 enthalpies and 15% in 6 temperatures, in rev-vdW-DF2. The worst temperature, ZrBr4's, was off by -44%.", "A second DFT program, our DFT code, repeated 44 early crystals' static energies on the same structures. It differed by a mean 1.5% in r²SCAN+rVV10, but was always lower in rev-vdW-DF2: by 4 to 7% for compounds with carbon, and by up to 18% for halides.", "In small crystals, 680 eV (six tested) or finer grids (five) moved the static energies by 0.6% at most. Another 3 Å on the least vacuum and the mesh's least repeat (eleven) moved them by up to 0.3%, or 2% in SbI3. A larger cell for the vibrations moved six crystals' entropies by up to 1.6%, and their lowest optical modes by up to 7%, but in 39 whose first cell had forces of over 0.04 eV/Å it moved the entropy by up to 6%, and in 17 of those a low mode by 10 to 58%. ", "For a random 30 early molecules of over 35 atoms, a longer search of the gas's shapes, from another seed, gained at most 0.6 kJ/mol (0.3% of the static energy). "], "spin": {"net_unpaired_electrons": "0", "about": "No other spin of the crystal's own molecule was calculated."}, "sublimation": [{"change": "Mo(C4H7)(C5H5)(CO)2, crystal → Mo(C4H7)(C5H5)(CO)2, gas", "static_energy_kJ_per_mol": {"rev-vdW-DF2": 101.3, "r²SCAN-D4": 94.6, "r²SCAN+rVV10": 107.2, "PBE0-D4": 91.8, "range": "15.4 kJ/mol, 16% of their mean size"}, "enthalpy_at_298_K_kJ_per_mol": {"rev-vdW-DF2": 95.4, "r²SCAN-D4": 88.7, "r²SCAN+rVV10": 101.3, "PBE0-D4": 85.9, "range": "15.4 kJ/mol, 17% of their mean size"}, "entropy_at_298_K_and_1_bar_J_per_mol_K": 208, "zero_point_change_kJ_per_mol": -4.0}], "vapour_pressure_over_the_crystal": {"°C": [25, 50, 100, 150], "log10_Pa": {"r²SCAN-D4": [0.3, 1.5, 3.4, 4.8], "r²SCAN+rVV10": [-1.9, -0.5, 1.6, 3.3], "PBE0-D4": [0.8, 2.0, 3.8, 5.2]}, "K_at_which_it_is_133_Pa_(1_Torr)": {"rev-vdW-DF2": 364, "r²SCAN-D4": 338, "r²SCAN+rVV10": 386, "PBE0-D4": 327, "range": "59 K, 17% of their mean size"}}, "parts_of_the_first_static_energy_kJ_per_mol": {"parting_the_rigid_molecules_in_rev-vdW-DF2": 104.2, "their_relaxing_in_the_gas_in_rev-vdW-DF2": -2.9, "the_D4_term_of_r²SCAN-D4": 52.0, "the_D4_term_of_PBE0-D4": 86.3}, "in_rev-vdW-DF2": {"mean_bonds_Å": {"relaxed_crystal": {"Mo–C": 2.263}, "gas": {"Mo–C": 2.266}}, "crystal": {"density_g_per_cm3": 1.729, "short_contacts_between_molecules_Å": {"O···H": 2.33, "C···H": 2.64, "C···C": 3.41}, "lowest_optical_modes_at_Γ_cm-1": "36 38 40 40 43 47 48 49 56 56 57 58", "space_group": "P2_1/c", "hall_symbol": "-P 2ybc", "cell_Å_and_degrees": [7.657, 9.321, 14.681, 90.0, 93.869, 90.0], "fractional_sites": "Mo 0.2906 0.2240 0.3812; O 0.2265 0.0233 0.5454; O 0.6154 0.3137 0.5076; C 0.2551 0.0967 0.4826; C 0.4943 0.2777 0.4588; C 0.3011 0.0913 0.1757; C 0.5338 0.1718 0.2990; C 0.3303 0.9852 0.3369; C 0.2080 0.4609 0.3448; C 0.1199 0.4147 0.4226; C 0.1438 0.3769 0.2685; C 0.0014 0.3024 0.3939; C 0.0163 0.2793 0.2987; C 0.3884 0.0832 0.2708; H 0.3591 0.0081 0.1334; H 0.3233 0.1956 0.1432; H 0.1595 0.0703 0.1744; H 0.5712 0.2568 0.2526; H 0.6392 0.1289 0.3448; H 0.4256 0.9342 0.3853; H 0.2119 0.9225 0.3195; H 0.3046 0.5463 0.3444; H 0.1401 0.4589 0.4909; H 0.1835 0.3874 0.1989; H 0.9138 0.2453 0.4368; H 0.9439 0.1998 0.2570"}, "gas": {"Mo(C4H7)(C5H5)(CO)2": {"search": "The learned potential OrbMol-v2 relaxed 24 shaken starts, with any groups turned, and no other isomer tried. DFT relaxed the shape that it has in the crystal's start, and the potential's lowest. The first ended lower, by 0.3 kJ/mol. One ring was then turned halfway to its next atom and it was relaxed again, which gained under 0.3 kJ/mol, if anything.", "ligand_atoms_at_bonding_distance": "Mo has 10 C", "dipole_D": 4.9, "symmetry_within_0.3_Å": {"symmetry_number": 1}, "lowest_modes_cm-1": "33 47 84 91 107 126 142 223 247 309 329 330", "structure_Å": "Mo -0.088 0.040 -0.006; O -2.233 -0.382 -2.227; O -2.573 -0.541 1.784; C -1.421 -0.247 -1.389; C -1.632 -0.346 1.108; C 2.669 -1.718 0.158; C 0.325 -1.939 1.167; C 0.529 -1.843 -1.244; C 0.414 1.950 1.273; C -0.252 2.349 0.071; C 1.678 1.404 0.913; C 0.609 2.041 -1.029; C 1.798 1.460 -0.506; C 1.170 -1.824 0.027; H 3.094 -2.737 0.154; H 2.972 -1.241 1.102; H 3.123 -1.171 -0.681; H 0.774 -1.835 2.159; H -0.551 -2.589 1.128; H -0.337 -2.489 -1.404; H 1.138 -1.665 -2.135; H 0.032 2.066 2.284; H -1.226 2.828 0.008; H 2.423 1.017 1.603; H 0.402 2.238 -2.078; H 2.651 1.123 -1.089"}}}, "run_times": ["r²SCAN single point on a molecule, to choose its spin, in VASP (26 atoms): 113 s on 16 vCPUs (AMD EPYC).", "rev-vdW-DF2 relaxation of a crystal and its cell in VASP (104 atoms): 1,388 s on 16 vCPUs (AMD EPYC).", "rev-vdW-DF2 force constants of a crystal by finite differences in VASP, 4 runs (208 atoms): 2,141 to 3,625 s each on 32 vCPUs (AMD EPYC, Intel Xeon).", "phonons and free energies from the force constants, in Phonopy (104 atoms): 5 s on 4 vCPUs (AMD EPYC).", "single points on a crystal, up to r²SCAN+rVV10, in VASP (104 atoms): 270 s on 16 vCPUs (AMD EPYC).", "single points on a crystal, up to PBE0, in VASP (104 atoms): 1,062 s on 16 vCPUs (AMD EPYC).", "rev-vdW-DF2 single point on a molecule in its crystal's shape, in VASP (26 atoms): 80 s on 16 vCPUs (AMD EPYC).", "a search of a molecule's shapes, with the learned potential OrbMol-v2 (26 atoms): 57 s on 8 vCPUs (Intel Xeon).", "rev-vdW-DF2 relaxation of a molecule in VASP, 3 runs (26 atoms): 768 to 946 s each on 16 vCPUs (AMD EPYC, Intel Xeon).", "rev-vdW-DF2 force constants of a molecule by finite differences in VASP, 2 runs (26 atoms): 1,657 to 2,198 s each on 16 vCPUs (Intel Xeon).", "single points on a molecule, up to r²SCAN+rVV10, in VASP (26 atoms): 278 s on 16 vCPUs (AMD EPYC).", "single points on a molecule, up to PBE0, in VASP (26 atoms): 169 s on 16 vCPUs (AMD EPYC)."]}